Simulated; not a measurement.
{"formula": "CaIn2Se4", "space_group": "Cccm", "property": "lattice thermal conductivity", "of": {"temperature_K": 300}, "method": {"name": "the phonons' Boltzmann equation with three-phonon, four-phonon and isotope scattering, and wave-like tunnelling between branches, on forces from r²SCAN+rVV10", "program": "The DFT code, phono3py 4.13 and FourPhonon 1.3, with our own scripts for the force constants", "known_error": "In our test of r²SCAN near 300 K on 44 crystals that are bonded in three dimensions, it lay typically 13% above single crystals' measured values and 50% above polycrystals', and one in ten was off by a factor of 2."}, "notes": ["The crystal is taken as perfectly ordered, and any mixing of its elements on one kind of site, as in a solid solution, would usually lower the conductivity, and greatly if their masses differ widely.", "The conductivity is a mean over directions, for the perfect lattice as it is at 0 K, whether or not that survives to this temperature.", "The force constants were fitted to the forces in 100 randomly displaced supercells, with Born charges found by perturbation theory with r²SCAN.", "The strongest bonds set the cubic forces' share, which says little of a loosely held atom.", "The carriers' medians are weighted by the heat that each mode carries, and that of the free path needn't be the product of the other two. These medians follow whichever modes still carry the heat, so more scattering can raise them.", "The carriers' speed along a direction is only its part that way, and the figures that name no direction are of the mean.", "Branches are counted from the lowest at each wavevector.", "The phonons' mesh has 630 wavevectors, and a listed mode's share of the heat is that of all its equivalent wavevectors together. The modes nearest Γ also stand for the longer waves that the mesh misses, so their shares, and those of the lowest frequencies, depend on the mesh.", "Tunnelling between branches is in the conductivity, and is left out of the shares of the heat and of the medians.", "An element's sites are numbered in the order in which the structure lists them.", "Wavevectors q are in the reciprocal axes of the conventional cell.", "The remaining notes are on the crystal's structure and ground state.", "The gap in r²SCAN+rVV10 is typically 20 to 30% too narrow, by our tests."], "structure": {"cell": {"a": 6.756, "b": 10.603, "c": 10.683}, "sites": [["Ca", "4a", 0, 0, 0.25], ["In", "8l", 0.0039, 0.2774, 0], ["Se", "8k", 0.25, 0.25, 0.1859], ["Se", "8l", 0.2147, 0.9333, 0]], "relaxed_in": "r²SCAN+rVV10", "starting_structure": "a calculated one, made by putting other elements into a structure from the Materials Project or the Crystallography Open Database and relaxing it with the learned potential PET-OMat"}, "values": {"conductivity_W_per_m_K": 1.2, "conductivity_by_axis_W_per_m_K": {"a": 1.9, "b": 0.92, "c": 0.89}, "isotopically_pure_conductivity_W_per_m_K": 1.3, "conductivity_in_100_nm_grains_W_per_m_K": 0.99, "conductivity_by_axis_within_one_100_nm_grain_W_per_m_K": {"a": 1.6, "b": 0.74, "c": 0.68}, "frequency_below_which_heat_is_carried_in_100_nm_grains_cm-1": {"50%": 45, "90%": 115}, "percent_of_heat_by_the_lowest_three_branches_in_100_nm_grains": 47, "lattice_thermal_diffusivity_mm2_per_s": 0.86, "isochoric_heat_capacity_MJ_per_m3_K": 1.46, "heat_carriers": {"median_free_path_nm": 15, "median_speed_km_per_s": 1.8, "median_lifetime_ps": 7.6, "percent_of_heat_capacity_that_carries_half_the_heat": 1.1}, "heat_carriers_along_the_best_direction": {"median_speed_km_per_s": 1.5, "median_lifetime_ps": 7.1, "percent_of_heat_capacity_that_carries_half_the_heat": 0.84}, "heat_carriers_along_the_worst_direction": {"median_speed_km_per_s": 1.5, "median_lifetime_ps": 10, "percent_of_heat_capacity_that_carries_half_the_heat": 0.27}, "frequency_below_which_heat_is_carried_cm-1": {"50%": 36, "90%": 103}, "percent_of_heat_by_frequency_cm-1": {"0 to 20": 17, "20 to 40": 36, "40 to 60": 17, "60 to 80": 15, "80 to 100": 4, "100 to 120": 4, "120 to 140": 2, "140 to 160": 0, "160 to 180": 1, "over 180": 4}, "percent_of_heat_by_branch": {"1": 16, "2": 22, "3": 18, "4": 3, "5": 5, "6": 2, "7 to 42": 33}, "modes_that_carry_the_most_heat": [{"branch": 3, "at": "q = (1/9, 0, 0)", "equivalent_wavevectors": 2, "frequency_cm-1": 25, "speed_km_per_s": 4.4, "lifetime_ps": 36, "percent_of_heat": 4.1}, {"branch": 3, "at": "q = (1/9, 1/7, 0)", "equivalent_wavevectors": 4, "frequency_cm-1": 27, "speed_km_per_s": 3.8, "lifetime_ps": 16, "percent_of_heat": 2.3}, {"branch": 1, "at": "q = (1/9, 0, 0)", "equivalent_wavevectors": 2, "frequency_cm-1": 10, "speed_km_per_s": 1.8, "lifetime_ps": 110, "percent_of_heat": 2.1}, {"branch": 2, "at": "q = (1/9, 0, 1/5)", "equivalent_wavevectors": 4, "frequency_cm-1": 20, "speed_km_per_s": 2.3, "lifetime_ps": 36, "percent_of_heat": 2.0}, {"branch": 3, "at": "q = (0, 1/7, 0)", "equivalent_wavevectors": 2, "frequency_cm-1": 15, "speed_km_per_s": 3.2, "lifetime_ps": 44, "percent_of_heat": 2.0}, {"branch": 3, "at": "q = (0, 0, 1/5)", "equivalent_wavevectors": 2, "frequency_cm-1": 22, "speed_km_per_s": 3.4, "lifetime_ps": 25, "percent_of_heat": 2.0}, {"branch": 2, "at": "q = (1/9, 1/7, 0)", "equivalent_wavevectors": 4, "frequency_cm-1": 16, "speed_km_per_s": 2.2, "lifetime_ps": 40, "percent_of_heat": 1.9}, {"branch": 2, "at": "q = (0, 0, 1/5)", "equivalent_wavevectors": 2, "frequency_cm-1": 11, "speed_km_per_s": 1.8, "lifetime_ps": 87, "percent_of_heat": 1.9}], "heat_capacity_weighted_anharmonic_linewidth_percent_of_frequency": 3.4, "cubic_forces_at_classical_thermal_displacements_percent_of_harmonic": 19, "four_phonon_percent_of_heat_carrying_phonons_scattering": 9, "tunnelling_percent_of_conductivity": 12}, "ground_state": {"method": "r²SCAN+rVV10", "program": "dft", "energy_above_hull_meV_per_atom": 24, "magnetic_order": "none"}, "notes_on_the_results": {"notes": ["The conductivity would be 10% higher without four-phonon scattering, and 1% lower in the relaxation-time approximation.", "Our own correction for the longest sound waves, which phono3py's mesh samples poorly, gives 11% of the conductivity.", "The grains' walls are taken to scatter every phonon. The conductivity in grains includes 0.15 W/(m K) of tunnelling, which was calculated again with the walls' scattering added to the modes' widths. The values by axis within one grain include tunnelling.", "Tunnelling isn't calculated again for the mean values without four-phonon scattering and with one isotope of each element, but is held at 0.15 W/(m K).", "By the fitted force constants, the lowest optical mode at Γ is 38 cm⁻¹, moving the atoms mostly along b, with 53% of its kinetic energy on Se (31% on Se2 and 23% on Se1) and 45% on In; and the lowest mode of the waves that double the cell, at q = (0, 0, 1/2), is 22 cm⁻¹, moving the atoms mostly along b, with 55% of its kinetic energy on Se (28% on Se2 and 27% on Se1) and 41% on In. Under 40 cm⁻¹ the fit can be off by tens of cm⁻¹, and can hide a weak instability. A mode can be low because its atoms are heavy, so these shares needn't show which atom is held most loosely.", "A separate calculation of its harmonic spectrum, by frozen waves, found no imaginary mode at its own wavevectors."]}, "run_times": {"this_property": ["Drawing of randomly displaced supercells: 1 s on 4 vCPUs (Intel Xeon).", "r²SCAN+rVV10 single point, 104 runs: from 7 s (42 atoms, 6 k-points) to 66 s (70 atoms, 12 k-points) on 16 vCPUs, summing to 36 min.", "r²SCAN DFPT permittivity and Born charges with their ground state (14 atoms, 48 k-points, further k-points of its own for the field's response): 34 s on 16 vCPUs (AMD EPYC).", "phono3py and FourPhonon, phonon Boltzmann transport with three-phonon scattering and randomly sampled four-phonon processes, after a fit of force constants to given forces (14 atoms, 630 three-phonon q-points): 5.7 min on 16 vCPUs (Intel Xeon).", "Together these used 11 vCPU-hours."]}}